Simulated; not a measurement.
{"formula": "MgB7", "space_group": "Imma", "property": "point defect", "of": {"defect": "interstitial H"}, "method": {"name": "r²SCAN supercell at one k-point, searched from several starting structures in PBEsol, corrected for its size, and set against HSE06's band edges", "program": "VASP 6.6.1, with our DFT code for the band edges and the permittivity, and pydefect 0.10.1 for the correction", "known_error": "Hydrogen's levels were 0.07 eV from measured ones on average in eight semiconductors; formation energies were 0.5 eV off for Schottky and Frenkel pairs, nearly all in halides, and a like calculation of neutral oxygen vacancies was 0.8 eV off."}, "notes": ["Charges from +1 to −1 were calculated, in a supercell of 128 atoms whose images lie 10.1 Å apart. There, at one mean-value k-point, away from Γ, VASP relaxed 15 defect structures with PBEsol, and then, with r²SCAN, the best at each charge that the defect held. A relaxation stops, often at its first step in the second functional, once it is predicted to gain under 4 meV more in the first or 8 meV in the second, and that gain is counted. One that runs out of steps may have up to 50 meV left. The size correction (after Kumagai and Oba) uses a static permittivity of 12 to 63 by axis.", "Only its likeliest places were calculated, so a lower one may have been missed. Only the nearest neighbours are listed, so longer bonds may be left out.", "The remaining notes are on the crystal's structure and ground state.", "The gap in r²SCAN is typically 20 to 30% too narrow, by our tests."], "structure": {"cell": {"a": 5.957, "b": 10.437, "c": 8.1}, "sites": [["Mg", "4c", 0.25, 0.25, 0.25], ["Mg", "4e", 0, 0.25, 0.6347], ["B", "8h", 0, 0.0825, 0.1761], ["B", "8h", 0, 0.1411, 0.3843], ["B", "8h", 0, 0.1662, 0.9755], ["B", "16j", 0.1557, 0.0637, 0.8368], ["B", "16j", 0.2468, 0.078, 0.0447]], "relaxed_in": "r²SCAN", "starting_structure": "a measured one from the Crystallography Open Database"}, "values": {"host_band_gap_eV": 2.16, "stable_charges": [1, -1], "transition_levels": [{"charges": "+1/-1", "above_valence_band_eV": 2.02, "below_conduction_band_eV": 0.13}], "formation_energy_with_fermi_level_at_valence_band_top_eV": {"+1": -0.13, "-1": 3.92}, "formation_energy_with_fermi_level_in_mid_gap_eV": 0.95, "growth_for_these_energies": {"favours_the_defect": "most", "chemical_potentials_from_elements_at_0_K_eV": {"H": -0.71}, "in_equilibrium_with": ["H₂ gas at 1000 K and 1 bar"]}}, "ground_state": {"method": "r²SCAN", "program": "our DFT code", "energy_above_hull_meV_per_atom": 0, "magnetic_order": "none"}, "notes_on_the_results": {"notes": ["Aligned by the mean electrostatic potential, HSE06's valence-band top lies 0.46 eV below r²SCAN's, and its conduction-band bottom 0.02 eV above r²SCAN's, whose gap is 1.68 eV with the supercell's settings. Unless it is said below, a deep level stays put while those edges move, so its depth changes by that edge's shift.", "The level (+1/−1) takes more than one electron at once (negative U), and there the charge 0 lies 0.12 eV higher by a hydrogen-like estimate.", "At a charge of +1, it has 2 B at 1.37 Å. At a charge of −1, it has 2 Mg at 1.66 to 1.80 Å.", "H₂ is taken as no richer than at 1000 K and 1 bar, and all else is at 0 K. With the Fermi level less than 0.13 eV above the valence-band top its energy is below zero, so it would form until it had pushed the Fermi level back."]}, "run_times": {"this_property": ["Our DFT code, r²SCAN single point (32 atoms, 45 k-points): 5 s on 4 vCPUs (AMD EPYC).", "Our DFT code, HSE06 single point with band energies (32 atoms, 45 k-points, bands at 7 k-points): 78 s on 16 vCPUs (AMD EPYC).", "Our DFT code, r²SCAN single point with band energies (32 atoms, 75 k-points, bands at 4 k-points): 11 s on 4 vCPUs (Intel Xeon).", "Our DFT code, r²SCAN DFPT Γ-point phonons, permittivity and Born charges with their ground state (32 atoms, 72 k-points, further k-points of its own for the field's response): 1.8 min on 16 vCPUs (AMD EPYC).", "Our DFT code, r²SCAN DFPT Γ-point phonons with their ground state (32 atoms, 256 k-points): 62 s on 16 vCPUs (AMD EPYC).", "pydefect, finite-size charge corrections, 15 runs: 2 to 4 s each on 4 vCPUs (AMD EPYC), summing to 48 s.", "Its runs, timed or not, include those on the perfect crystal, and any on an element, but not those behind its hull of competing phases."]}}